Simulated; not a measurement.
{"formula": "MnNiRhGa", "space_group": "F-43m", "property": "magnetic ground state among collinear orders", "method": {"name": "r²SCAN", "program": "dft", "known_error": "On metals of V to Ni other than oxides and halides in our tests, it told rightly whether a magnet has a net moment or is an antiferromagnet in 82 of 96, made strong magnets' net moments 14% too large on average, and gave moments to 13 of 22 that have no magnetic order. Its competing phases and elements may have used any of our builds. Put on one zero, their energies agreed within 0.13 meV per atom in nine of ten, but about one magnetic run in fifty ended in another state."}, "notes": ["The moments are spins alone, and a site's is that within a sphere whose radius is about 0.4 of its atom's shortest bond.", "The polarisation is averaged over about 0.1 eV.", "Moments that are too large can reverse the polarisation's sign, as they do in iron.", "In our tests r²SCAN made most magnetic metals' net moments too large, a few by over half. A weak moment can be several times too large, and even a large one may not be real."], "caution": "Some of these results are doubtful; see the notes after them.", "values": {"magnetic_order": "ferromagnetic", "kind_of_order_is_decided_in_this_method": true, "net_moment_μB_per_formula_unit": 4.97, "magnetisation_T": 1.12, "site_moments_μB": {"Mn": 3.77, "Ni": 0.76, "Rh": 0.48}, "spin_polarisation_at_fermi_level_percent": 39, "list_of_orders": [{"order": "parallel spins", "energy_meV_per_magnetic_atom": 0}, {"order": "spins opposed in 1/4 of the Mn–Mn pairs at 4.19 Å and half at 5.92 Å", "energy_meV_per_magnetic_atom": 64}, {"order": "spins opposed in 2/3 of the Mn–Mn pairs at 4.19 Å and none at 5.92 Å", "energy_meV_per_magnetic_atom": 74}, {"order": "spins opposed in half of the Mn–Mn pairs at 4.19 Å and all at 5.92 Å", "energy_meV_per_magnetic_atom": 85}]}, "structure": {"cell": {"a": 5.922}, "sites": [["Mn", "4a", 0, 0, 0], ["Ni", "4c", 0.25, 0.25, 0.25], ["Rh", "4d", 0.75, 0.75, 0.75], ["Ga", "4b", 0.5, 0.5, 0.5]], "relaxed_in": "r²SCAN", "starting_structure": "a calculated one from the Open Quantum Materials Database"}, "ground_state": {"method": "r²SCAN", "program": "dft", "energy_above_hull_meV_per_atom": 14}, "notes_on_the_results": {"notes": ["By their coarse meshes of k-points, the list's energies can be several meV off.", "This is the lowest state found from six collinear starts. The list's distances and energies, per Mn or Ni atom, are from rougher runs with fewer k-points, on the structure relaxed from parallel spins. One opposed order ends in a cell of another shape, which differs from this one by a strain of up to 11%, and lies 14.6 meV per Mn or Ni atom above this state. That isn't a coupling of the spins. An order that turns over less often, as with two layers up and two down, or unevenly, as with one spin in four, lies closer to parallel spins, at +64 meV per Mn or Ni atom in the rougher runs, but isn't counted as the best other state. The list leaves out further states, from +86 up."]}}